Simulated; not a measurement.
{"formula": "MnWO4", "space_group": "P2/c", "property": "a first look at the mean thermal expansion and, from orthorhombic up, each axis's", "method": {"name": "quasi-harmonic phonons in a learned potential, starting from the crystal as relaxed in r²SCAN+U (U = 1.7 eV on Mn and 3 eV on W)", "program": "the learned potential PET-OMat", "settings": {"potential": "PET-OMat"}, "run_in": "PET-OMat", "by_quantity": ["bulk modulus: PET-OMat, Reuss's bound at 300 K, on a structure that the potential relaxed and DFT didn't", "Grüneisen parameter: PET-OMat, quasi-harmonic to first order, on a structure that the potential relaxed and DFT didn't, at 300 K", "heat capacity: PET-OMat, quasi-harmonic to first order, at constant pressure, on a structure that the potential relaxed and DFT didn't, at 300 K", "linear thermal expansion: PET-OMat, quasi-harmonic to first order, on a structure that the potential relaxed and DFT didn't, at 300 K; a mean over directions", "mean linear thermal expansion: PET-OMat, quasi-harmonic to first order, on a structure that the potential relaxed and DFT didn't; a mean over directions"], "in_general": "The potential, not DFT, relaxes the crystal, whose phonons are calculated with it pulled and pushed. Grüneisen's relation gives the expansion, at the volume of 0 K. A potential's phonons can change erratically with strain. Which axis expands most is often wrong. The potential gives the forces and stresses. Our own scripts relax the crystal and take its compliance and force constants by finite differences, phonopy interpolates those, and the scripts sum over the modes.", "caveats": ["This first-order formula was chosen here over the full quasi-harmonic one because it matched measured expansions better, and this crystal may have been among those compared."]}, "structure": {"cell": {"a": 4.824, "b": 5.771, "c": 5, "beta": 91.1}, "sites": [["Mn", "2e", 0, 0.1816, 0.25], ["W", "2f", 0.5, 0.6799, 0.25], ["O", "4g", 0.2483, 0.1263, 0.6048], ["O", "4g", 0.2898, 0.3969, 0.0578]], "relaxed_in": "r²SCAN+U (U = 1.7 eV on Mn and 3 eV on W)", "starting_structure": "a measured one from the Crystallography Open Database"}, "values": {"mean_linear_thermal_expansion_at_300_K_by_a_learned_potential_in_10⁻⁶/K": 6.8, "mean_linear_thermal_expansion_from_300_to_1000_K_by_a_learned_potential_in_10⁻⁶/K": 7.9, "mean_Grüneisen_parameter_at_300_K_by_a_learned_potential": 0.97, "thermal_pressure_coefficient_at_300_K_by_a_learned_potential_in_MPa/K": 2.49, "Reuss_bulk_modulus_at_300_K_by_a_learned_potential_in_GPa": "120.4 (and 126.0 at 0 K without vibrations)", "heat_capacity_at_constant_pressure_at_300_K_by_a_learned_potential_in_J/(K·mol_of_atoms)": 19.2, "thermal_expansion_along_a_at_300_K_by_a_learned_potential_in_10⁻⁶/K": null, "thermal_expansion_along_b_at_300_K_by_a_learned_potential_in_10⁻⁶/K": null, "thermal_expansion_along_c_at_300_K_by_a_learned_potential_in_10⁻⁶/K": null}, "notes_on_the_results": {"notes": ["Thermal expansion, quasi-harmonic to first order, in the learned potential PET-OMat, which learned PBE. The potential itself relaxed the crystal, to 12.20 Å³ per atom, and every value here is for that structure, which DFT didn't relax. The phonons are on a dense mesh, with the crystal pulled and pushed a little. This tool gives the axes only where the symmetry is clearly orthorhombic or higher. It leaves out electrons, spins, defects, melting and other changes of phase, and any anharmonicity beyond the modes' shift with strain. PET-OMat learned the oxides and fluorides of Mn and W with a Hubbard U. PET-OMat takes no spins as input, and learned mostly from parallel ones.", "At 300 K the mean linear coefficient is 6.8 × 10⁻⁶/K. The mean coefficient is 3.2 at 100 K, 5.6 at 200 K, 7.4 at 400 K, 7.8 at 500 K, 8.1 at 700 K, 8.3 at 1000 K and 8.4 at 1300 K, and averages 7.9 from 300 to 1000 K. The modes and the stiffness are kept as at 0 K, so a real crystal's coefficient usually rises further when hot.", "At 300 K the coefficient is the mean Grüneisen parameter, 0.97, times the heat capacity, 2.58 J/(K cm³), over three times the bulk modulus, 122.5 GPa by Reuss's bound, all at the volume that zero-point motion gives at 0 K. The first two multiply to the thermal pressure coefficient, by which the pressure rises at fixed volume: 2.49 MPa/K.", "The lowest third of the modes, at 144 cm⁻¹ on average and with 41% of their kinetic energy on Mn, have a Grüneisen parameter of 1.26, and add 3.7 × 10⁻⁶/K to the mean coefficient. For the middle third (307 cm⁻¹, 84% on O) those are 0.68 and 1.7, and for the highest (631 cm⁻¹, 95% on O) 0.89 and 1.4.", "Zero-point motion changes the static crystal's volume by +0.60%, and warming to 300 K by a further +0.36%. That takes the bulk modulus from the static crystal's 126.0 GPa to 120.4. The heat capacity at 300 K is 19.0 J/(K·mol of atoms) at constant volume, and 19.2 at constant pressure."]}, "run_times": {"this_calculation": ["The learned potential PET-OMat, relaxation (12 atoms): 8 s on 4 vCPUs (AMD EPYC).", "The learned potential PET-OMat, relaxation, and quasi-harmonic phonons in supercells (12-atom unit cell): 60 s on 4 vCPUs (AMD EPYC).", "Together these used 4.5 vCPU-minutes."]}}